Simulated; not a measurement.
{"formula": "V4As3", "space_group": "C2/m", "property": "plasma frequency and Fermi velocity", "method": {"name": "r²SCAN", "program": "The DFT code and BoltzTraP2 26.3.1", "known_error": "In our tests on 28 metals, its plasma frequencies missed the measured ones by 13% in the median and were mostly too high, most of all in the magnets Fe and FeSn, at 1.7 and 2.6 times the measured."}, "notes": ["BoltzTraP2 interpolated the bands from 2655 irreducible k-points. The sums over the Fermi surface are at 300 K, without spin–orbit coupling. The plasma frequency is Drude's, unscreened. All electrons are taken to have one mean free path λ, which isn't calculated. Correlations that make electrons heavier are left out.", "These are the figures of the magnetic order that is given, and can change much with that order.", "The remaining notes are on the crystal's structure and ground state.", "r²SCAN can give a metal moments that are too large, or that the real one lacks, and can choose the wrong order.", "r²SCAN's large moments on V made several metals' volumes over 5% too large in our tests."], "values": {"plasma_frequency_eV": 1.37, "rms_fermi_velocity_1e5_m_per_s": 1.63, "resistivity_times_mean_free_path_1e-16_ohm_m2": 46.2, "lowest_plasma_frequency_eV": 1.07, "highest_plasma_frequency_eV": 1.6, "resistivity_times_mean_free_path_along_best_axis_1e-16_ohm_m2": 35.4, "resistivity_times_mean_free_path_along_worst_axis_1e-16_ohm_m2": 71.4}, "structure": {"cell": {"a": 13.839, "b": 3.375, "c": 9.47, "beta": 100.52}, "sites": [["V", "2a", 0, 0, 0], ["V", "2c", 0, 0, 0.5], ["V", "4i", 0.2217, 0, 0.1614], ["V", "4i", 0.3457, 0, 0.5575], ["V", "4i", 0.4374, 0, 0.2814], ["As", "4i", 0.0686, 0, 0.2652], ["As", "4i", 0.1834, 0, 0.6527], ["As", "4i", 0.3643, 0, 0.0187]], "relaxed_in": "r²SCAN", "starting_structure": "a measured one from the Crystallography Open Database"}, "ground_state": {"method": "r²SCAN", "program": "dft", "energy_above_hull_meV_per_atom": 0, "magnetic_order": "antiferromagnetic"}, "notes_on_the_results": {"notes": ["The plasma frequency is 1.60 eV along b, 1.39 at 4° from c and 1.07 at 4° from the normal to the bc plane, with a root mean square of 1.37.", "The resistivity times λ is 35.4 × 10⁻¹⁶ Ω m² along b, 44.1 at 4° from the normal to the ab plane and 71.4 at 4° from a, with a harmonic mean of 46.2."]}, "run_times": {"this_property": ["r²SCAN single point with band energies, 17 runs (28 atoms, 216 k-points, spin-polarised): from 73 s (bands at 55 k-points) to 9.1 min (bands at 380 k-points) on 16 vCPUs, summing to 55 min.", "BoltzTraP2, band interpolation and Boltzmann transport, 5 runs (28 atoms, 26 bands): from 3 s (55 irreducible k-points) to 30 s (2,655 irreducible k-points) on 4 vCPUs (AMD EPYC), summing to 46 s.", "Together these used 15 vCPU-hours."]}}